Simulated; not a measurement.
{"formula": "PdSe2", "space_group": "Pbca", "property": "effective masses", "method": {"name": "HSE06 with spin–orbit coupling and without phonons, as the bare bands' conductivity masses, averaged over each edge's carriers at 300 K", "program": "dft"}, "notes": ["Coordinates of k are in the reciprocal axes of the conventional cell.", "The remaining notes are on the crystal's structure and ground state.", "A real form can lie above another if it is made at high pressure or temperature. DFT can also misrank two forms, as r²SCAN puts rutile above anatase, and hcp Co above bcc."], "caution": "Some of these results are doubtful; see the notes after them.", "structure": {"cell": {"a": 5.772, "b": 5.898, "c": 7.707}, "sites": [["Pd", "4a", 0, 0, 0], ["Se", "8c", 0.1116, 0.1186, 0.4063]], "relaxed_in": "r²SCAN+rVV10", "starting_structure": "a measured one from the Crystallography Open Database"}, "values": {"electron_mass_mₑ": 0.37, "electron_mass_in_the_lightest_direction_mₑ": 0.3, "electron_mass_in_the_heaviest_direction_mₑ": 0.62, "electron_density_of_states_mass_mₑ": 0.91, "effective_density_of_conduction_states_at_300_K_per_cm3": 2.2e+19, "hole_mass_mₑ": 0.57, "hole_mass_in_the_lightest_direction_mₑ": 0.23, "hole_mass_in_the_heaviest_direction_mₑ": 3.0, "hole_density_of_states_mass_mₑ": 1.2, "effective_density_of_valence_states_at_300_K_per_cm3": 3.4e+19}, "ground_state": {"method": "r²SCAN+rVV10", "program": "dft", "energy_above_hull_meV_per_atom": 9, "magnetic_order": "none"}, "notes_on_the_results": {"notes": ["Electrons at 300 K, from the DFT code's levels in HSE06, with spin–orbit coupling. The sums are on a k-mesh of 29,376 points, which is filled where there are carriers. HSE06's levels were found at 506 distinct points, and give a gap of 0.56 eV. The electrons lie in four valleys near k = (0.35, 0.44, 0).", "Over all their valleys, the conductivity mass is 0.30 mₑ along b, 0.33 along a and 0.62 along c, with a harmonic mean of 0.37. Within the layers the mass runs from 0.30 mₑ along b to 0.33 along a, with a harmonic mean of 0.31. The density-of-states mass is 0.91 mₑ, and so the complexity factor is 3.8, which is that mass over the conductivity mass's harmonic mean in all three directions, both unrounded, to the power 3/2. Somewhere among the calculated states within 0.1 eV of the edge, the band meets the next.", "Holes at 300 K, from the DFT code's levels in HSE06, with spin–orbit coupling. The sums are on a k-mesh of 5,376 points, which is filled where there are carriers. HSE06's levels were found at 122 distinct points, and give a gap of 0.56 eV. The holes lie in one valley at Γ.", "Over all their valleys, the conductivity mass is 0.23 mₑ along c, 1.84 along b and 3.04 along a, with a harmonic mean of 0.57. Within the layers the mass runs from 1.84 mₑ along b to 3.04 along a, with a harmonic mean of 2.29. The density-of-states mass is 1.23 mₑ, and so the complexity factor is 3.1, which is that mass over the conductivity mass's harmonic mean in all three directions, both unrounded, to the power 3/2. Among the calculated states within 0.1 eV of the edge, the next band lies at least 1.10 eV lower at the same wavevector.", "The remaining notes are on the crystal's structure and ground state.", "The crystal lies 9 meV per atom above another structure of this formula, one built by analogy with a form of PtSe₂, in space group P-3m1.", "The ground state's bands, in r²SCAN+rVV10, touch or overlap only slightly, and that functional can close a real gap."], "on_the_method": {"known_error": "We have no test on so narrow a gap, and in our tests on 15 crystals without moments and with gaps over 1 eV, HSE06's electron masses were typically 10% from the measured ones, while holes' are less sure."}}, "run_times": {"this_property": ["HSE06 single point with band energies (12 atoms, 64 k-points, bands at 4 k-points): 5.9 min on 16 vCPUs (Intel Xeon).", "HSE06 single point (12 atoms, 64 k-points): 54 s on 16 vCPUs (AMD EPYC).", "r²SCAN single point with band energies, 2 runs (12 atoms, 24 k-points, bands at 34 k-points): 16 to 17 s each on 4 vCPUs (Intel Xeon).", "HSE06+SOC single point with band energies, 94 runs (12 atoms, 36 k-points): from 5.5 min (bands at 7 k-points) to 24 min (bands at 8 k-points) on 32 vCPUs, summing to 16 h.", "Together these used 522 vCPU-hours."]}}